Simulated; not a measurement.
{"formula": "Pb2PdCl6", "space_group": "P2_1/c", "property": "large polarons", "method": {"name": "r²SCAN+rVV10, by Fröhlich's model and Feynman's solution of it, from the band masses, the Born charges and the vibrations at Γ, with the response to a field in r²SCAN", "program": "dft", "known_error": "In our tests on six simple semiconductors and halides, the electrons' coupling lay within 20% of the value that follows from measurements in five (listed by Devreese, arXiv:cond-mat/0004497) and was half of it in CuCl (whose measured phonon we took from memory), and holes, edges of d or f bands and compounds of Pb, Bi or Po weren't tested."}, "notes": ["Spin–orbit coupling is left out. Where an edge is made of the levels of Pb, other than s levels, it can change that carrier's mass severalfold, and the other values change with the mass.", "Masses are in electron masses, at the polar phonons' energy from each band edge, and α is the Fröhlich coupling. The model leaves out short-range forces, which can trap a carrier whatever its α.", "Here k is in the reciprocal vectors of the cell that is given.", "The remaining notes are on the crystal's structure and ground state.", "In our tests on compounds of Rh, Ir, Pd, Pt or Au with oxygen or a halogen, the gap in r²SCAN+rVV10 was typically 30 to 50% narrower than HSE06's, which may itself be too wide."], "values": {"electron_frohlich_coupling": 7.94, "electron_polaron_binding_meV": null, "electron_polaron_mass_m_e": null, "hole_frohlich_coupling": null, "hole_polaron_binding_meV": null, "hole_polaron_mass_m_e": null, "mean_longitudinal_polar_phonon_meV": 18}, "structure": {"cell": {"a": 8.964, "b": 6.192, "c": 8.146, "beta": 90.85}, "sites": [["Pb", "4e", 0.2785, 0.0508, 0.6208], ["Pd", "2a", 0, 0, 0], ["Cl", "4e", 0.0487, 0.1923, 0.3483], ["Cl", "4e", 0.2457, 0.6106, 0.4717], ["Cl", "4e", 0.4385, 0.1369, 0.3282]], "relaxed_in": "r²SCAN+rVV10", "starting_structure": "a calculated one from the Materials Project"}, "ground_state": {"method": "r²SCAN+rVV10", "program": "dft", "energy_above_hull_meV_per_atom": 4, "magnetic_order": "none"}, "notes_on_the_results": {"notes": ["ε∞ is 5.08 and ε₀ is 22.1, and 1/ε∞ − 1/ε₀, as a mean over directions, is 0.152. The longitudinal polar modes that screen most lie between 10 and 29 meV.", "Electrons, at the zone-boundary point k = (0.5, 0.5, 0): the conductivity mass is 2.9, and α uses ⟨√m⟩² = 3.4, over 2 bands. Summed over the polar modes, α is 7.94, and with a mean phonon of 18 meV the length √(ħ/2mω) is 7.9 Å. The polaron is bound by 173 meV, and its mass is 110. With the band's anisotropy, the coupling adds to the polaron's mass, to first order, as α = 8.99 would in a round band. The bands' mixing, which is left out, would make the polaron heavier. By direction and band, the masses run from about 0.94 to 20 or more, so one mass stands for them only roughly. The polaron's binding and mass count as no value, since so strongly coupled a carrier may well trap itself and hop, which a large polaron's model doesn't describe.", "Holes, at the zone-boundary point k = (0.5, 0, 0): the conductivity mass is 4.3, and α uses ⟨√m⟩² = 6.9. Summed over the polar modes, α is 11.10, and with a mean phonon of 18 meV the length √(ħ/2mω) is 5.5 Å. The polaron is bound by 290 meV, and its mass is 1900. With the band's anisotropy, the coupling adds to the polaron's mass, to first order, as α = 17.52 would in a round band. By direction and band, the masses run from about 1.4 to 64 or more, so one mass stands for them only roughly. The polaron's binding and mass are unsure, since so strongly coupled a carrier may well trap itself and hop, which a large polaron's model doesn't describe. None of these numbers for the holes counts as a value, since in some directions their band turns back short of the energy at which its mass is fitted, so that the fitted masses jump from one direction to the next.", "Each band within 0.12 eV of an edge is calculated out to 0.4 Å⁻¹ from it, and interpolated smoothly between the calculated directions. The conductivity mass is from the carriers' mean squared speed in those bands, by Boltzmann's weights. Their kT is set to two fifths of the phonons' energy, so that a parabolic band's current would be carried at that energy.", "For the coupling and the range of masses, a band is taken as a parabola in each direction, which understates α and the polaron's mass where it flattens further out. Where it doesn't reach the phonons' energy, the parabola is fitted where it comes nearest to that, and is rough. In the coupling, a split-off band counts by its Boltzmann factor at 300 K, or is left out if it's over 0.04 eV away and flat in some direction. A polaron's mass is the conductivity mass times the factor that Feynman's whole solution gives for the ellipsoid that best fits its band."]}, "run_times": {"this_property": ["r²SCAN+rVV10 finite-difference Γ-point phonons with their ground state (18 atoms, 36 k-points): 3.0 min on 16 vCPUs (Intel Xeon).", "r²SCAN DFPT permittivity and Born charges with their ground state (18 atoms, 36 k-points, further k-points of its own for the field's response): 37 s on 16 vCPUs (AMD EPYC).", "r²SCAN+rVV10 single point with band energies, 3 runs (18 atoms, 24 k-points): from 9 s (bands at 10 k-points) to 13 s (bands at 105 k-points) on 16 vCPUs, summing to 34 s.", "r²SCAN+rVV10 single point with band energies, 2 runs (18 atoms, 24 k-points): 15 s (bands at 6 k-points) and 31 s (bands at 1 k-point) on 4 vCPUs (Intel Xeon).", "Together these used 69 vCPU-minutes."]}}